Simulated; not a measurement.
{"formula": "Hf8MnPt2", "space_group": "C2/m", "property": "magnetic ground state among collinear orders", "method": {"name": "r²SCAN", "program": "dft", "known_error": "On metals of V to Ni other than oxides and halides in our tests, it told rightly whether a magnet has a net moment or is an antiferromagnet in 82 of 96, made strong magnets' net moments 14% too large on average, and gave moments to 13 of 22 that have no magnetic order. Its competing phases and elements may have used any of our builds. Put on one zero, their energies agreed within 0.13 meV per atom in nine of ten, but about one magnetic run in fifty ended in another state."}, "notes": ["The values leave out spin–orbit coupling."], "values": {"magnetic_order": "none", "kind_of_order_is_decided_in_this_method": true, "net_moment_μB_per_formula_unit": 0.0}, "structure": {"cell": {"a": 15.467, "b": 4.69, "c": 6.143, "beta": 99.19}, "sites": [["Hf", "4i", 0.0872, 0, 0.437], ["Hf", "4i", 0.1591, 0, 0.9547], ["Hf", "4i", 0.3105, 0, 0.6943], ["Hf", "4i", 0.4726, 0, 0.2459], ["Mn", "2a", 0, 0, 0], ["Pt", "4i", 0.2962, 0, 0.2663]], "relaxed_in": "r²SCAN", "starting_structure": "a calculated one from the Alexandria database"}, "ground_state": {"method": "r²SCAN", "program": "dft", "energy_above_hull_meV_per_atom": 99}, "notes_on_the_results": {"notes": ["No lower state came from starting with parallel or opposed spins."]}}